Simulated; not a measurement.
{"formula": "Ti10FeAs5", "space_group": "I422", "property": "Bader charges", "method": {"name": "r²SCAN, with Bader's analysis of the density", "program": "our DFT code", "known_error": "In our tests on over 100 crystals, our DFT code's and VASP's mean charges of an element differed by 0.01 e in the median, and by about 0.3 e at most, in perchlorates, where our DFT code's match a calculation with all the electrons."}, "notes": ["Sites are numbered by element in the order of the structure's list, and are given only where an element's atoms differ by 0.05 e or more.", "A Bader charge is not an oxidation state: in a salt it's usually smaller, and in an alloy it also counts how the atoms share the space.", "Our own script averages the atoms' charges, and gives any maximum of the density on a bond between two like atoms of a non-metal or metalloid to those atoms.", "Electrons between the atoms, as in an electride, count as an atom's unless the density has a maximum there.", "The remaining notes are on the crystal's structure and ground state.", "r²SCAN puts the magnetic metals Cr, Fe and Co too low in energy beside many of their compounds, so one that has been made can seem unstable, most of all where that element is among its competing phases.", "r²SCAN can give a metal moments that are too large, or that the real one lacks, and can choose the wrong order."], "values": {"mean_charges_e": {"Ti": 1.04, "Fe": -1.44, "As": -1.79}, "charges_of_unlike_sites_e": {"Ti1": 0.87, "Ti2": 1.08}, "mean_basin_volumes_Å3": {"Ti": 11.6, "Fe": 17.6, "As": 22.6}}, "structure": {"cell": {"a": 9.901, "c": 5.034}, "sites": [["Ti", "4c", 0, 0.5, 0], ["Ti", "16k", 0.078, 0.2167, 0.2465], ["Fe", "2a", 0, 0, 0], ["As", "2b", 0, 0, 0.5], ["As", "8j", 0.1611, 0.6611, 0.25]], "relaxed_in": "r²SCAN", "starting_structure": "a calculated one, made by putting other elements into a structure from the Materials Project or the Crystallography Open Database and relaxing it with the learned potential PET-OMat"}, "ground_state": {"method": "r²SCAN", "program": "our DFT code", "energy_above_hull_meV_per_atom": 36, "magnetic_order": "antiferromagnetic"}, "run_times": {"this_property": ["Our DFT code, r²SCAN single point with Bader charges (32 atoms, 180 k-points, spin-polarised): 3.7 min on 16 vCPUs (AMD EPYC)."]}}